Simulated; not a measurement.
{"formula": "NaLa(SO4)2", "space_group": "P-1", "property": "Seebeck coefficient against doping and temperature", "of": {"carriers": "electrons"}, "method": {"name": "Boltzmann equation at a constant relaxation time, on r²SCAN's bands with spin–orbit coupling", "program": "The DFT code and BoltzTraP2 26.3.1", "known_error": "In our only tests with gaps over 1 eV in r²SCAN, on three oxides and TiCoSb, whose gaps reach 2.2 eV, it fell short of all 14 measured coefficients, typically by a third."}, "notes": ["BoltzTraP2 interpolated the bands from 88 k-points that symmetry leaves distinct, and misses further points near the edges by about 1 meV.", "Each mass is that of one parabolic band with as many electrons and the same conductivity or Seebeck coefficient.", "The values without an axis are for grains of all orientations side by side. In so low a symmetry the axes are the conductivity's principal ones, which are found anew at each doping and temperature.", "While one sign of carrier conducts, the coefficient depends on how the relaxation time changes with energy, and not on its length. The second set of values has scattering in proportion to the density of states, which in doped crystals missed measurements by more, nearly always falling short, and sometimes had the wrong sign.", "Doping only moves the Fermi level in the static crystal's bands, which is crude at 10²¹ per cm³. Phonon drag and polarons are left out, and whether the crystal can be so doped or so heated isn't calculated.", "The remaining notes are on the crystal's structure and ground state.", "The gap in r²SCAN is typically 20 to 30% too narrow, by our tests."], "caution": "Some of these results are doubtful; see the notes after them.", "values": {"net_doping_per_cm3": [1e+18, 1e+19, 1e+20, 1e+21], "seebeck_coefficient_microvolt_per_K": {"300 K": [-867, -669, -470, -271], "600 K": [-899, -700, -502, -302], "900 K": [-922, -724, -525, -326]}, "seebeck_coefficient_with_scattering_by_density_of_states_microvolt_per_K": {"300 K": [-867, -669, -470, -272], "600 K": [-904, -705, -507, -307], "900 K": [-934, -735, -537, -338]}, "seebeck_coefficient_by_axis_microvolt_per_K": {"best conducting": {"300 K": [-868, -669, -471, -272], "600 K": [-897, -698, -500, -300], "900 K": [-922, -723, -525, -325]}, "second": {"300 K": [-856, -658, -459, -260], "600 K": [-894, -696, -497, -298], "900 K": [-917, -719, -520, -321]}, "third": {"300 K": [-884, -686, -487, -288], "600 K": [-911, -712, -514, -314], "900 K": [-931, -732, -534, -334]}}, "conductivity_over_relaxation_time_1e18_per_ohm_m_s": {"300 K": [4.8e-05, 0.00048, 0.0047, 0.045], "600 K": [2.3e-05, 0.00023, 0.0023, 0.023], "900 K": [1.6e-05, 0.00016, 0.0015, 0.015]}, "conductivity_over_relaxation_time_by_axis_1e18_per_ohm_m_s": {"best conducting": {"300 K": [7.2e-05, 0.00072, 0.0071, 0.068], "600 K": [3.5e-05, 0.00035, 0.0035, 0.034], "900 K": [2.3e-05, 0.00023, 0.0023, 0.022]}, "second": {"300 K": [4.4e-05, 0.00044, 0.0044, 0.041], "600 K": [2e-05, 0.0002, 0.002, 0.02], "900 K": [1.3e-05, 0.00013, 0.0013, 0.013]}, "third": {"300 K": [2.7e-05, 0.00027, 0.0027, 0.026], "600 K": [1.5e-05, 0.00015, 0.0015, 0.014], "900 K": [1e-05, 0.0001, 0.001, 0.01]}}, "fermi_level_above_the_conduction_band_bottom_eV": {"300 K": [-0.24, -0.18, -0.12, -0.06], "600 K": [-0.5, -0.38, -0.26, -0.14], "900 K": [-0.78, -0.6, -0.42, -0.24]}, "conductivity_mass_in_electron_masses": {"300 K": [590, 590, 600, 630], "600 K": [1200, 1200, 1200, 1200], "900 K": [1800, 1800, 1800, 1900]}, "seebeck_mass_in_electron_masses": {"300 K": [18, 18, 18, 17], "600 K": [12, 12, 12, 11], "900 K": [9.2, 9.2, 9.2, 9.0]}, "highest_power_factor_over_relaxation_time_1e10_W_per_m_K2_s": {"300 K": 0.33, "600 K": 0.21, "900 K": 0.16}, "doping_at_that_power_factor_per_cm3": {"300 K": 1e+21, "600 K": 1e+21, "900 K": 1e+21}, "seebeck_coefficient_at_that_power_factor_microvolt_per_K": {"300 K": -271, "600 K": -302, "900 K": -326}, "gap_of_these_bands_eV": 5.08}, "structure": {"cell": {"a": 6.449, "b": 6.757, "c": 7.083, "alpha": 87.47, "beta": 88.37, "gamma": 77.68}, "sites": [["Na", "2i", 0.0812, 0.211, 0.1514], ["La", "2i", 0.3787, 0.2719, 0.6769], ["S", "2i", 0.1219, 0.7018, 0.3382], ["S", "2i", 0.3953, 0.8003, 0.8241], ["O", "2i", 0.013, 0.6224, 0.186], ["O", "2i", 0.0389, 0.2374, 0.5106], ["O", "2i", 0.2208, 0.8699, 0.2703], ["O", "2i", 0.2291, 0.9786, 0.8718], ["O", "2i", 0.3037, 0.542, 0.4087], ["O", "2i", 0.2965, 0.6273, 0.7967], ["O", "2i", 0.4398, 0.2515, 0.0313], ["O", "2i", 0.5019, 0.1365, 0.3548]], "relaxed_in": "r²SCAN", "starting_structure": "a calculated one from the Materials Project"}, "ground_state": {"method": "r²SCAN", "program": "dft", "energy_above_hull_meV_per_atom": 0, "magnetic_order": "none"}, "notes_on_the_results": {"notes": ["The electrons are so heavy that they may hop rather than move in bands, which the calculation assumes.", "The bands have a gap of 5.08 eV, against a gap of 5.14 eV without spin–orbit coupling. r²SCAN puts empty f bands too low and filled ones too high, so these results would be unreliable if the narrow f bands of La lay near a band edge, which this calculation doesn't tell.", "Within 0.3 eV of their bottom, the conduction bands have minima at the zone-boundary point k = (0.5, 0, 0.5) (one valley), at the zone-boundary point k = (0.5, 0, 0) (one valley, 0.02 eV higher), at the zone-boundary point k = (0.5, 0.5, 0.5) (one valley, 0.04 eV higher), at the zone-boundary point k = (0.5, 0.5, 0) (one valley, 0.05 eV higher) and further off at other points. Here k is in the reciprocal axes of the conventional cell. Valleys with a barrier of under 15 meV between them count as one.", "The highest power factor is sought among the dopings of 10¹⁷ to 10²¹ per cm³ that give the coefficient the carriers' own sign, and leave the Fermi level within 0.5 eV of the gap. At 300, 600 and 900 K it is still rising at one of those limits.", "The remaining notes are on the crystal's structure and ground state.", "Learned potentials relaxed some other structures of this formula and put them higher, and DFT didn't calculate them, so one may still be lower."]}, "run_times": {"this_property": ["r²SCAN+SOC single point with band energies, 2 runs (24 atoms, 36 k-points): 41 s (bands at 54 k-points) and 52 s (bands at 74 k-points) on 16 vCPUs (AMD EPYC).", "BoltzTraP2, band interpolation and Boltzmann transport (24 atoms, 26 bands, 88 irreducible k-points): 6 s on 4 vCPUs (AMD EPYC).", "BoltzTraP2, band interpolation and search for valleys (24 atoms, 26 bands, 88 irreducible k-points): 3 s on 4 vCPUs (AMD EPYC).", "Together these used 25 vCPU-minutes."]}}